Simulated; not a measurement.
{"formula": "Pd2Au4Bi3", "space_group": "C2/m", "property": "plasma frequency and Fermi velocity", "method": {"name": "r²SCAN", "program": "The DFT code and BoltzTraP2 26.3.1", "known_error": "In our tests on 28 metals, its plasma frequencies missed the measured ones by 13% in the median and were mostly too high, most of all in the magnets Fe and FeSn, at 1.7 and 2.6 times the measured."}, "notes": ["BoltzTraP2 interpolated the bands from 6710 irreducible k-points. The sums over the Fermi surface are at 300 K, without spin–orbit coupling. The plasma frequency is Drude's, unscreened. All electrons are taken to have one mean free path λ, which isn't calculated. Correlations that make electrons heavier are left out."], "values": {"plasma_frequency_eV": 5.38, "rms_fermi_velocity_1e5_m_per_s": 8.01, "resistivity_times_mean_free_path_1e-16_ohm_m2": 14.5, "lowest_plasma_frequency_eV": 5.14, "highest_plasma_frequency_eV": 5.68, "resistivity_times_mean_free_path_along_best_axis_1e-16_ohm_m2": 13.2, "resistivity_times_mean_free_path_along_worst_axis_1e-16_ohm_m2": 15.7}, "structure": {"cell": {"a": 9.479, "b": 3.745, "c": 11.376, "beta": 113.11}, "sites": [["Pd", "4i", 0.3344, 0, 0.7773], ["Au", "4i", 0.3288, 0, 0.1107], ["Au", "4i", 0.3313, 0, 0.4436], ["Bi", "2a", 0, 0, 0], ["Bi", "4i", 0.0034, 0, 0.6768]], "relaxed_in": "r²SCAN", "starting_structure": "a calculated one from the Alexandria database"}, "ground_state": {"method": "r²SCAN", "program": "dft", "energy_above_hull_meV_per_atom": 134, "magnetic_order": "none"}, "notes_on_the_results": {"notes": ["The plasma frequency is 5.68 eV along b, 5.29 along c and 5.14 normal to the bc plane, with a root mean square of 5.38. On their own k-mesh, these sums have 0.36 states per eV and atom at the Fermi level.", "The resistivity times λ is 13.2 × 10⁻¹⁶ Ω m² along b, 14.7 at 2° from c and 15.7 at 2° from the normal to the bc plane, with a harmonic mean of 14.5."]}, "run_times": {"this_property": ["r²SCAN single point with band energies, 16 runs (9 atoms, 288 k-points): from 15 s (bands at 124 k-points) to 54 s (bands at 1,113 k-points) on 16 vCPUs, summing to 9.0 min.", "BoltzTraP2, band interpolation and Boltzmann transport, 4 runs (9 atoms): from 10 s (5 bands, 124 irreducible k-points) to 29 s (6 bands, 2,225 irreducible k-points) on 4 vCPUs (Intel Xeon), summing to 60 s.", "BoltzTraP2, band interpolation and Boltzmann transport (9 atoms, 6 bands, 6,710 irreducible k-points): 1.7 min on 32 vCPUs (Intel Xeon).", "Together these used 3.4 vCPU-hours."]}}